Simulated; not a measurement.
{"material": "YPd₃ on CdSe(000-1)", "family": "metallic compounds on III–V and II–VI semiconductors", "design": {"semiconductor": "CdSe", "face": "(000-1)", "contact": "YPd3"}, "name": "YPd₃ on CdSe(000-1)", "semiconductor": "CdSe", "semiconductor_face": "(000-1)", "contact": "YPd3", "contact_structure": "relaxed from COD 1522384", "contact_space_group": "Pm-3m", "spin": "none, so any magnetic order is left out", "terminating_element": null, "segregated_element": null, "method": "Periodic cells of alternating semiconductor and contact, each with two interfaces and its own orientation of the contact, which takes the strain. The learned potential PET-MAD chose each cell's endings and arrangement. Our DFT code then relaxed all but the semiconductor's middle in r²SCAN (PAW, 480 eV). A barrier joins r²SCAN's Fermi level to the bulk's HSE06 band edges through the electrostatic potential in that middle, with spin–orbit coupling in the valence edge. It is the named face's, and the interface energy is the mean of that face's and the opposite one's. The interface energy is against the bulk semiconductor and the strained contact, whose strain energy is the learned potential's, at the chemical potentials given, and against the pure element for any added atoms. A relaxation has settled once its forces are under 0.12 eV/Å and the next step promises under 0.03 eV, or once they are under 0.35 eV/Å and two steps have gained under 0.03 eV.", "check_against_measurements": {"summary": "This method failed its comparison with measurements on such contacts. Against 47 published barriers of cleanly laid contacts on III–V crystals, nearly all pure metals and two on an antimony-covered face, it was 0.30 eV off (root mean square), and 0.19 eV too low on average. The difference between two contacts on one crystal was 0.22 eV off, which is worse than the 0.17 eV of predicting none, though the difference between two semiconductors under one metal did beat that. These compounds, the ordered alloys and interface energies are unchecked. So these values are this method's, and aren't known to be a real contact's.", "properties": {}}, "notes": ["with one cell, the barrier is that of the arrangement found, and another search could give a different one", "on this polar face the barrier is rough, as the potential's slope in the semiconductor's middle is followed in a straight line to the face", "every interface is clean and at 0 K; the search lets the outer 3 to 4 Å of each crystal mix, which for a reactive metal can take up most or all of the contact, as that may be only 11 Å thick", "the search is short and can miss the lowest arrangement, and the barriers have no image lowering or band bending", "the k-mesh is shifted to leave out the zone's centre, so states at a band's very edge aren't sampled; a negative barrier means that the Fermi level lies in the band, and its size is rough", "VASP supplied the band edges' small steps from the k-mesh to the true extrema, and the spin–orbit shift", "the search could add or remove outer atoms, so the element that meets the contact needn't be the one that usually ends this face", "the comparison with measurements above has no II–VI crystal; in a separate one, electron barriers on ZnS, ZnTe and CdTe were nearly 0.4 eV too low"], "caution": "Some of these results are doubtful; see the notes after them.", "electron_barrier_eV": -0.29, "hole_barrier_eV": 1.7, "hse06_band_gap_eV": 1.41, "interface_energy_J_per_m2": 0.4, "values_are": "means over the cells", "cells_without_a_result": 0, "barrier_standard_error_eV": 0.14, "barrier_standard_error_is": "from the 0.14 eV by which such a contact's cells usually scatter", "chemical_potentials_against_the_elements_eV": {"Cd": -0.76, "Se": -0.76, "Y": -1.81, "Pd": -0.6}, "cells": [{"contact_face": "(111)", "contact_strains_percent": [-0.7, -0.7], "area_angstrom2": 114.5, "formula": "Cd53Pd70Se57Y26", "electron_barrier_eV": -0.29, "hole_barrier_eV": 1.7, "interface_energy_J_per_m2": 0.4, "rough_electron_barrier_at_the_opposite_face_eV": -0.19, "depth_of_the_deepest_atom_whose_bonding_differs_from_the_bulks_angstrom": 4.1, "k_mesh": [4, 4, 1], "largest_force_eV_per_angstrom": 0.098, "relaxation_settled": true, "thickest_mixed_layer_angstrom": 0.5, "contact_atoms": 96, "contact_atoms_over_3.6_angstrom_from_the_semiconductors": 61, "structure_from_the_learned_potential": {"lattice_angstrom": [[8.692, 7.528, 0.0], [-10.865, 3.764, 0.0], [-6.516, -2.931, 42.324]], "species": ["Y", "Y", "Y", "Y", "Pd", "Pd", "Pd", "Pd", "Pd", "Pd", "Pd", "Pd", "Pd", "Pd", "Pd", "Pd", "Pd", "Pd", "Pd", "Pd", "Pd", "Pd", "Pd", "Pd", "Pd", "Pd", "Pd", "Pd", "Y", "Y", "Y", "Y", "Se", "Cd", "Cd", "Cd", "Cd", "Y", "Y", "Se", "Se", "Se", "Se", "Se", "Se", "Cd", "Cd", "Cd", "Cd", "Cd", "Cd", "Cd", "Se", "Se", "Se", "Se", "Se", "Se", "Se", "Cd", "Cd", "Cd", "Cd", "Cd", "Cd", "Cd", "Se", "Se", "Se", "Se", "Se", "Se", "Se", "Cd", "Cd", "Cd", "Cd", "Cd", "Cd", "Cd", "Se", "Se", "Se", "Se", "Se", "Se", "Se", "Cd", "Cd", "Cd", "Cd", "Cd", "Cd", "Cd", "Se", "Se", "Se", "Se", "Se", "Se", "Se", "Cd", "Cd", "Cd", "Cd", "Cd", "Cd", "Cd", "Se", "Se", "Se", "Se", "Se", "Se", "Se", "Cd", "Cd", "Cd", "Cd", "Cd", "Cd", "Cd", "Se", "Se", "Se", "Se", "Se", "Se", "Se", "Cd", "Cd", "Cd", "Cd", "Cd", "Cd", "Cd", "Se", "Se", "Se", "Se", "Se", "Se", "Se", "Y", "Y", "Y", "Y", "Pd", "Pd", "Pd", "Pd", "Pd", "Pd", "Pd", "Pd", "Pd", "Pd", "Se", "Pd", "Pd", "Pd", "Pd", "Pd", "Y", "Y", "Pd", "Pd", "Y", "Pd", "Pd", "Y", "Pd", "Pd", "Pd", "Pd", "Pd", "Pd", "Pd", "Pd", "Pd", "Pd", "Pd", "Y", "Y", "Y", "Y", "Pd", "Pd", "Pd", "Pd", "Pd", "Pd", "Pd", "Pd", "Pd", "Pd", "Pd", "Pd", "Y", "Y", "Y", "Y", "Pd", "Pd", "Pd", "Pd"], "cartesian_positions_angstrom": [[2.342, 9.223, -17.629], [-2.006, 5.482, -17.613], [3.434, 3.598, -17.606], [7.769, 7.358, -17.601], [-4.74, 6.375, -17.601], [-4.206, 3.619, -17.55], [-2.52, 8.336, -17.562], [-0.383, 10.15, -17.544], [5.609, 5.523, -17.551], [5.063, 8.272, -17.524], [2.935, 6.41, -17.502], [0.137, 7.372, -17.507], [-6.868, 4.539, -17.512], [1.244, 1.754, -17.485], [-1.424, 2.664, -17.472], [0.704, 4.511, -17.43], [-5.759, 7.703, -15.377], [-3.132, 6.787, -15.377], [-10.046, 3.913, -15.278], [-4.69, 2.029, -15.28], [1.774, 7.573, -15.245], [-7.462, 2.955, -15.241], [-2.567, 3.963, -15.236], [-3.618, 9.582, -15.202], [-2.028, 1.112, -15.186], [-7.965, 5.782, -15.155], [2.338, 4.824, -15.13], [-0.364, 5.759, -15.117], [-5.282, 4.822, -14.924], [-0.934, 8.558, -14.884], [4.53, 6.738, -14.833], [0.103, 2.94, -14.701], [8.02, 7.567, -13.252], [2.4, 9.147, -13.072], [-3.243, 2.377, -13.029], [-2.475, 5.861, -12.996], [-6.738, 7.316, -12.967], [-8.648, 4.15, -12.764], [1.201, 5.951, -12.722], [-4.234, 7.734, -12.19], [-0.14, 8.436, -11.98], [3.764, 6.972, -11.972], [-5.968, 4.072, -11.933], [1.806, 3.158, -11.864], [-1.464, 3.834, -11.731], [-4.419, 7.479, -9.62], [4.257, 7.356, -9.366], [-0.035, 7.78, -9.33], [-6.323, 3.765, -9.303], [-2.088, 3.846, -9.179], [2.098, 3.716, -9.22], [-2.257, 11.289, -8.7], [-8.638, 4.928, -8.458], [4.34, 4.889, -8.446], [-4.26, 5.107, -8.403], [-2.308, 8.724, -8.422], [-2.321, 1.267, -8.468], [0.072, 5.22, -8.434], [2.222, 8.813, -8.445], [-8.692, 5.018, -5.757], [4.346, 5.018, -5.757], [-4.346, 5.018, -5.757], [-2.173, 8.782, -5.757], [-2.173, 1.255, -5.757], [0.0, 5.018, -5.757], [2.173, 8.782, -5.757], [-6.519, 3.764, -4.877], [-4.346, 7.528, -4.877], [-2.173, 3.764, -4.877], [0.0, 7.528, -4.877], [0.0, 0.0, -4.877], [2.173, 3.764, -4.877], [4.346, 7.528, -4.877], [-6.519, 3.764, -2.212], [-4.346, 7.528, -2.212], [-2.173, 3.764, -2.212], [0.0, 7.528, -2.212], [0.0, 0.0, -2.212], [2.173, 3.764, -2.212], [4.346, 7.528, -2.212], [-8.692, 5.018, -1.332], [4.346, 5.018, -1.332], [-4.346, 5.018, -1.332], [-2.173, 8.782, -1.332], [-2.173, 1.255, -1.332], [0.0, 5.018, -1.332], [2.173, 8.782, -1.332], [-8.692, 5.018, 1.332], [4.346, 5.018, 1.332], [-4.346, 5.018, 1.332], [-2.173, 8.782, 1.332], [-2.173, 1.255, 1.332], [0.0, 5.018, 1.332], [2.173, 8.782, 1.332], [-6.519, 3.764, 2.212], [-4.346, 7.528, 2.212], [-2.173, 3.764, 2.212], [0.0, 7.528, 2.212], [0.0, 0.0, 2.212], [2.173, 3.764, 2.212], [4.346, 7.528, 2.212], [-6.519, 3.764, 4.877], [-4.346, 7.528, 4.877], [-2.173, 3.764, 4.877], [0.0, 7.528, 4.877], [0.0, 0.0, 4.877], [2.173, 3.764, 4.877], [4.346, 7.528, 4.877], [-8.692, 5.018, 5.757], [4.346, 5.018, 5.757], [-4.346, 5.018, 5.757], [-2.173, 8.782, 5.757], [-2.173, 1.255, 5.757], [0.0, 5.018, 5.757], [2.173, 8.782, 5.757], [-8.731, 5.046, 8.384], [4.362, 4.985, 8.423], [-4.279, 5.033, 8.395], [-2.197, 8.749, 8.387], [-2.181, 1.306, 8.387], [-0.044, 4.953, 8.399], [2.198, 8.805, 8.379], [-6.52, 3.811, 9.203], [0.025, 7.51, 9.214], [4.358, 7.546, 9.238], [-2.198, 11.271, 9.263], [2.144, 3.762, 9.3], [-4.32, 7.506, 9.363], [-2.191, 3.742, 9.446], [-6.587, 3.837, 11.785], [0.153, 7.553, 11.791], [4.314, 7.633, 11.853], [-2.121, 11.161, 11.85], [2.091, 3.76, 11.948], [-4.277, 7.553, 12.032], [-2.217, 3.692, 12.13], [4.317, 5.07, 12.477], [2.227, 8.945, 12.868], [-8.747, 5.016, 12.905], [-0.052, 5.041, 12.914], [-2.012, 8.693, 12.963], [-4.436, 5.032, 13.031], [-2.144, 1.066, 13.081], [-0.87, 6.893, 15.156], [-5.235, 3.064, 15.151], [0.218, 1.264, 15.167], [4.551, 5.082, 15.25], [-3.6, 7.941, 15.293], [-5.752, 6.013, 15.292], [6.686, 6.951, 15.29], [-0.387, 4.016, 15.284], [-7.879, 4.136, 15.311], [-3.032, 5.065, 15.292], [-2.569, 2.273, 15.3], [2.427, 3.084, 15.303], [-1.512, 9.763, 15.336], [1.255, 8.864, 15.345], [2.079, 6.462, 15.612], [-3.634, 3.469, 17.593], [-1.451, 5.385, 17.588], [-6.32, 4.394, 17.612], [6.163, 5.392, 17.614], [-0.893, 2.545, 17.596], [5.592, 8.198, 17.612], [1.27, 4.426, 17.604], [3.995, 3.492, 17.609], [8.334, 7.284, 17.629], [-4.164, 6.316, 17.642], [-1.969, 8.176, 17.644], [1.788, 1.618, 17.64], [0.161, 10.12, 17.689], [2.904, 9.183, 17.697], [0.685, 7.307, 17.71], [3.484, 6.329, 17.749], [-2.529, 6.622, 20.024], [2.894, 4.74, 20.026], [-6.878, 2.875, 20.067], [-1.456, 0.987, 19.991], [-4.709, 4.736, 20.014], [0.72, 2.87, 20.006], [-0.36, 8.506, 20.045], [5.066, 6.633, 20.021], [-7.418, 5.685, 19.99], [-1.994, 3.802, 19.979], [-3.08, 9.447, 19.992], [2.352, 7.58, 20.078], [-5.259, 7.576, 20.012], [0.182, 5.684, 20.005], [-9.608, 3.822, 20.037], [-4.163, 1.924, 20.034], [-5.806, 5.995, 22.372], [-0.367, 4.125, 22.359], [-1.458, 9.76, 22.362], [3.975, 7.887, 22.418], [-7.968, 4.134, 22.386], [-2.533, 2.246, 22.376], [-3.628, 7.886, 22.375], [1.81, 6.008, 22.408], [0.173, 1.304, 22.406], [-5.25, 3.173, 22.462], [4.522, 5.061, 22.436], [-0.904, 6.935, 22.442], [2.355, 3.178, 22.367], [-3.072, 5.045, 22.377], [6.693, 6.934, 22.364], [1.276, 8.817, 22.428]]}, "structure_relaxed_in_r2scan": {"lattice_angstrom": [[8.692, 7.528, 0.0], [-10.865, 3.764, 0.0], [-6.52, -2.926, 42.323]], "species": ["Y", "Y", "Y", "Y", "Pd", "Pd", "Pd", "Pd", "Pd", "Pd", "Pd", "Pd", "Pd", "Pd", "Pd", "Pd", "Pd", "Pd", "Pd", "Pd", "Pd", "Pd", "Pd", "Pd", "Pd", "Pd", "Pd", "Pd", "Y", "Y", "Y", "Y", "Se", "Cd", "Cd", "Cd", "Cd", "Y", "Y", "Se", "Se", "Se", "Se", "Se", "Se", "Cd", "Cd", "Cd", "Cd", "Cd", "Cd", "Cd", "Se", "Se", "Se", "Se", "Se", "Se", "Se", "Cd", "Cd", "Cd", "Cd", "Cd", "Cd", "Cd", "Se", "Se", "Se", "Se", "Se", "Se", "Se", "Cd", "Cd", "Cd", "Cd", "Cd", "Cd", "Cd", "Se", "Se", "Se", "Se", "Se", "Se", "Se", "Cd", "Cd", "Cd", "Cd", "Cd", "Cd", "Cd", "Se", "Se", "Se", "Se", "Se", "Se", "Se", "Cd", "Cd", "Cd", "Cd", "Cd", "Cd", "Cd", "Se", "Se", "Se", "Se", "Se", "Se", "Se", "Cd", "Cd", "Cd", "Cd", "Cd", "Cd", "Cd", "Se", "Se", "Se", "Se", "Se", "Se", "Se", "Cd", "Cd", "Cd", "Cd", "Cd", "Cd", "Cd", "Se", "Se", "Se", "Se", "Se", "Se", "Se", "Y", "Y", "Y", "Y", "Pd", "Pd", "Pd", "Pd", "Pd", "Pd", "Pd", "Pd", "Pd", "Pd", "Se", "Pd", "Pd", "Pd", "Pd", "Pd", "Y", "Y", "Pd", "Pd", "Y", "Pd", "Pd", "Y", "Pd", "Pd", "Pd", "Pd", "Pd", "Pd", "Pd", "Pd", "Pd", "Pd", "Pd", "Y", "Y", "Y", "Y", "Pd", "Pd", "Pd", "Pd", "Pd", "Pd", "Pd", "Pd", "Pd", "Pd", "Pd", "Pd", "Y", "Y", "Y", "Y", "Pd", "Pd", "Pd", "Pd"], "cartesian_positions_angstrom": [[2.352, 9.23, -17.616], [-2.004, 5.48, -17.626], [3.437, 3.608, -17.615], [7.769, 7.368, -17.609], [-4.739, 6.365, -17.615], [-4.192, 3.603, -17.547], [-2.517, 8.342, -17.57], [-0.376, 10.161, -17.546], [5.617, 5.528, -17.552], [5.069, 8.28, -17.513], [2.933, 6.417, -17.503], [0.142, 7.375, -17.514], [-6.872, 4.537, -17.52], [1.252, 1.749, -17.514], [-1.426, 2.658, -17.501], [0.711, 4.527, -17.465], [-5.749, 7.712, -15.394], [-3.122, 6.798, -15.404], [-10.051, 3.925, -15.281], [-4.688, 2.03, -15.244], [1.776, 7.577, -15.242], [-7.446, 2.959, -15.229], [-2.547, 3.981, -15.241], [-3.616, 9.593, -15.208], [-2.011, 1.11, -15.151], [-7.948, 5.783, -15.17], [2.351, 4.818, -15.14], [-0.377, 5.764, -15.141], [-5.251, 4.828, -15.021], [-0.929, 8.582, -14.962], [4.531, 6.758, -14.876], [0.127, 2.939, -14.97], [8.047, 7.48, -13.271], [2.386, 9.108, -13.062], [-3.148, 2.46, -13.048], [-2.481, 5.936, -13.024], [-6.772, 7.344, -13.019], [-8.596, 4.207, -12.842], [1.129, 5.847, -12.754], [-4.274, 7.755, -12.152], [-0.17, 8.335, -11.982], [3.709, 6.894, -11.988], [-5.957, 4.002, -11.885], [1.832, 3.123, -11.779], [-1.43, 3.981, -11.676], [-4.434, 7.462, -9.605], [4.234, 7.352, -9.407], [-0.043, 7.747, -9.356], [-6.363, 3.748, -9.295], [-2.099, 3.861, -9.168], [2.109, 3.713, -9.201], [-2.276, 11.282, -8.734], [-8.661, 4.914, -8.421], [4.341, 4.9, -8.413], [-4.288, 5.089, -8.376], [-2.308, 8.723, -8.409], [-2.333, 1.266, -8.461], [0.077, 5.21, -8.39], [2.208, 8.79, -8.418], [-8.692, 5.018, -5.757], [4.346, 5.018, -5.757], [-4.346, 5.018, -5.757], [-2.173, 8.782, -5.757], [-2.173, 1.255, -5.757], [0.0, 5.018, -5.757], [2.173, 8.782, -5.757], [-6.519, 3.764, -4.877], [-4.346, 7.528, -4.877], [-2.173, 3.764, -4.877], [0.0, 7.528, -4.877], [0.0, 0.0, -4.877], [2.173, 3.764, -4.877], [4.346, 7.528, -4.877], [-6.519, 3.764, -2.212], [-4.346, 7.528, -2.212], [-2.173, 3.764, -2.212], [0.0, 7.528, -2.212], [0.0, 0.0, -2.212], [2.173, 3.764, -2.212], [4.346, 7.528, -2.212], [-8.692, 5.018, -1.332], [4.346, 5.018, -1.332], [-4.346, 5.018, -1.332], [-2.173, 8.782, -1.332], [-2.173, 1.255, -1.332], [0.0, 5.018, -1.332], [2.173, 8.782, -1.332], [-8.692, 5.018, 1.332], [4.346, 5.018, 1.332], [-4.346, 5.018, 1.332], [-2.173, 8.782, 1.332], [-2.173, 1.255, 1.332], [0.0, 5.018, 1.332], [2.173, 8.782, 1.332], [-6.519, 3.764, 2.212], [-4.346, 7.528, 2.212], [-2.173, 3.764, 2.212], [0.0, 7.528, 2.212], [0.0, 0.0, 2.212], [2.173, 3.764, 2.212], [4.346, 7.528, 2.212], [-6.519, 3.764, 4.877], [-4.346, 7.528, 4.877], [-2.173, 3.764, 4.877], [0.0, 7.528, 4.877], [0.0, 0.0, 4.877], [2.173, 3.764, 4.877], [4.346, 7.528, 4.877], [-8.692, 5.018, 5.757], [4.346, 5.018, 5.757], [-4.346, 5.018, 5.757], [-2.173, 8.782, 5.757], [-2.173, 1.255, 5.757], [0.0, 5.018, 5.757], [2.173, 8.782, 5.757], [-8.731, 5.047, 8.406], [4.357, 4.974, 8.447], [-4.27, 5.025, 8.421], [-2.204, 8.745, 8.409], [-2.182, 1.313, 8.41], [-0.052, 4.944, 8.429], [2.194, 8.802, 8.398], [-6.52, 3.806, 9.199], [0.021, 7.508, 9.203], [4.357, 7.536, 9.234], [-2.199, 11.267, 9.252], [2.144, 3.759, 9.321], [-4.326, 7.501, 9.374], [-2.194, 3.736, 9.472], [-6.604, 3.827, 11.805], [0.153, 7.54, 11.805], [4.306, 7.624, 11.874], [-2.134, 11.161, 11.869], [2.075, 3.745, 12.018], [-4.266, 7.538, 12.092], [-2.25, 3.651, 12.236], [4.322, 5.053, 12.491], [2.227, 8.934, 12.865], [-8.766, 4.991, 12.897], [-0.084, 5.051, 12.886], [-2.004, 8.674, 12.946], [-4.476, 5.013, 13.025], [-2.137, 1.014, 13.073], [-0.902, 6.923, 15.209], [-5.251, 3.092, 15.226], [0.221, 1.272, 15.244], [4.547, 5.076, 15.289], [-3.604, 7.961, 15.274], [-5.744, 6.022, 15.272], [6.689, 6.984, 15.271], [-0.354, 4.06, 15.283], [-7.885, 4.146, 15.302], [-3.044, 5.072, 15.267], [-2.534, 2.285, 15.268], [2.418, 3.109, 15.328], [-1.489, 9.788, 15.306], [1.29, 8.811, 15.334], [1.996, 6.351, 15.589], [-3.617, 3.48, 17.577], [-1.45, 5.39, 17.59], [-6.323, 4.426, 17.6], [6.164, 5.405, 17.6], [-0.893, 2.555, 17.594], [5.615, 8.217, 17.628], [1.273, 4.408, 17.685], [4.009, 3.497, 17.619], [8.334, 7.274, 17.617], [-4.161, 6.324, 17.648], [-1.976, 8.191, 17.625], [1.808, 1.613, 17.643], [0.169, 10.122, 17.688], [2.912, 9.184, 17.685], [0.711, 7.309, 17.684], [3.471, 6.343, 17.701], [-2.52, 6.631, 20.005], [2.909, 4.749, 20.019], [-6.875, 2.888, 20.042], [-1.457, 0.992, 19.985], [-4.7, 4.756, 20.004], [0.721, 2.861, 20.013], [-0.357, 8.506, 20.013], [5.06, 6.639, 19.986], [-7.414, 5.694, 20.019], [-1.995, 3.805, 20.007], [-3.086, 9.458, 20.007], [2.36, 7.594, 20.083], [-5.251, 7.582, 20.005], [0.185, 5.692, 19.999], [-9.603, 3.821, 20.024], [-4.16, 1.937, 20.009], [-5.804, 6.002, 22.384], [-0.365, 4.128, 22.362], [-1.451, 9.759, 22.354], [3.98, 7.891, 22.4], [-7.968, 4.135, 22.384], [-2.535, 2.246, 22.379], [-3.623, 7.884, 22.377], [1.812, 6.008, 22.39], [0.17, 1.308, 22.396], [-5.243, 3.184, 22.422], [4.531, 5.067, 22.405], [-0.904, 6.937, 22.413], [2.354, 3.191, 22.367], [-3.071, 5.055, 22.389], [6.686, 6.944, 22.355], [1.272, 8.828, 22.407]]}}], "notes_on_the_results": {"notes": ["the chemical potentials given are in the middle of the range that the two crystals allow; the search could add or remove atoms at those, as if from a reservoir, and the interface energy includes what that gained; had the two crystals been their only source, with pure elements left over, the same cells would give about 0.9 J/m², or less if those elements reacted in turn", "at electron barriers under 0.16 eV the Fermi level is inside r²SCAN's own conduction band, whose electrons may hold the barrier up", "the calculated gap is 0.2 to 0.4 eV narrower than the measured one"]}, "run_times": ["structure search with the learned potential PET-MAD (206 atoms): 983 s on 16 vCPUs (AMD EPYC).", "r²SCAN relaxation in our DFT code (206 atoms): 531 s on 60 vCPUs (AMD EPYC).", "r²SCAN single point in our DFT code (206 atoms): 5,370 s on 60 vCPUs (AMD EPYC)."]}